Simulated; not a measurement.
{"formula": "La2YHfAs4", "space_group": "P2/m", "property": "surface energy and work function", "of": {"face": "(0 0 1)", "termination": "half a plane of La, with 2 As at 1.87 Å beneath it as cut"}, "method": {"name": "r²SCAN+rVV10 on a slab", "program": "dft", "known_error": "In our r²SCAN tests, work functions were 0.2 eV too low on average and up to 0.7 (37 faces of 16 crystals), and five elements' mean surface energies within 21% of measurement; compounds' are untested."}, "notes": ["The surface stress is rough: in our test on one face of a metal, it went from 0.8 to 1.9 N/m with the mesh and the thickness.", "The cut leaves half of one plane on each side, and a face that ends in a whole plane can have very different values.", "The cut breaks 20.3 La–As (2.99 to 3.08 Å) bonds per nm², for the two new faces together.", "The slab is bare and stoichiometric. A learned potential (PET-OMat) chose its cut and starting positions, from which r²SCAN+rVV10 relaxed it. A reconstruction may have been missed, and no other thickness was tried.", "The values leave out spin–orbit coupling."], "caution": "Some of these results are doubtful; see the notes after them.", "structure": {"cell": {"a": 7.157, "b": 4.124, "c": 7.212, "beta": 109.13}, "sites": [["La", "1a", 0, 0, 0], ["La", "1e", 0.5, 0.5, 0], ["Y", "1f", 0, 0.5, 0.5], ["Hf", "1g", 0.5, 0, 0.5], ["As", "2m", 0.2531, 0, 0.7279], ["As", "2n", 0.2687, 0.5, 0.2779]], "relaxed_in": "r²SCAN+rVV10", "starting_structure": "a calculated one from the Alexandria database", "slab": {"atoms": 32, "thickness_A": 13.6, "surface_cell": {"a": 7.16, "b": 8.25, "gamma": 90.0}}}, "values": {"surface_energy_J_per_m2": 1.68, "work_function_eV": 2.27, "tensile_surface_stress_averaged_over_directions_N_per_m": 0.8, "outer_atoms_move_out_from_slab_middle_A": {"La": {"least": -0.42, "greatest": -0.28}}}, "ground_state": {"method": "r²SCAN+rVV10", "program": "dft", "energy_above_hull_meV_per_atom": 20, "magnetic_order": "none"}, "notes_on_the_results": {"notes": ["Those differ slightly, which adds to the error of any difference between the runs, and can by itself fail a check."]}, "run_times": {"this_property": ["The learned potential PET-OMat, first guess at the structure, which DFT may not use (8 atoms): 12 s on 4 vCPUs (AMD EPYC).", "The learned potential PET-OMat, screening and relaxations of candidate slabs, 3 runs (at most 112 atoms): from 29 s (1 face) to 88 s (13 faces) on 16 vCPUs (Intel Xeon), summing to 2.6 min.", "r²SCAN+rVV10 relaxation in a fixed cell, 3 runs (cell with vacuum): from 39 s (32 atoms, 25 k-points, 4 steps) to 54 s (24 atoms, 45 k-points, 4 steps) on 16 vCPUs, summing to 2.3 min.", "r²SCAN+rVV10 single point, 5 runs: from 19 s (8 atoms, 1,127 k-points) to 75 s (32 atoms, 49 k-points, cell with vacuum) on 16 vCPUs, summing to 4.2 min.", "r²SCAN+rVV10 single point (32 atoms, 56 k-points, cell with vacuum): 6.8 min on 16 vCPUs (Intel Xeon).", "Together these used 4.2 vCPU-hours.", "These runs were for 3 cuts of its faces together."]}}